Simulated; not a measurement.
{"property": "how strain changes a hop's barrier", "host": "zinc-blende BN", "formula": "BN", "defect": "an interstitial Si", "symbol": "Si_i", "method": "Plane-wave PAW DFT, in a supercell of 256 sites with one k-point away from Γ, Gaussian smearing of 0.01 eV and no symmetry, at 0 K and without vibrations, dispersion or spin–orbit coupling. The starts are the lowest form and the highest saddle of the lowest path for long-range travel that a search with elastic bands had found in r²SCAN, without strain and with an older build. r²SCAN relaxed the atoms to 0.005 eV/Å without strain, and to 0.01 at each strain of the series. The saddle, to twice those forces, came from a minimum-mode search that tested its curvature and order once but not its ends, and was mostly followed by relaxations across that mode and our own Newton steps along it. HSE06 and PBEsol each moved the atoms again, without strain. Each method has its own lattice and elastic constants, and its cutoff's middle is 570 eV in r²SCAN, 510 eV in HSE06 and 510 eV in PBEsol. Each relaxed cell was searched for lower electronic states. A strained one starts from the unstrained structure and magnetic order, so another form may come lower under strain. Dipoles come from the stress less the perfect supercell's, averaged over the defect's own symmetry. Charged formation energies have Kumagai and Oba's correction, with r²SCAN's static permittivity and its slope in the strain. Their dipoles take the band edge's own slope, in place of the program's estimated offset. A barrier is a plain difference of energies.", "known_error": "This kind missed its check against measurements. The main methods missed five measured migration volumes, all small, by 93% of their mean size on average. Only one was in a host with a gap, germanium, where r²SCAN has the right sign but over twice the size. No saddle's anisotropy was checked. A migration volume can depend on the supercell's size, mostly in oxides and Ge. In r²SCAN a larger supercell changed 13 of 77 migration volumes by over 10% and 0.5 Å³, with a median of 19% among those. Ten of them were among the 32 in oxides, and two among the five in Ge.", "definitions": "Strain and stress are positive in tension. The conventional cell's a lies along x and its b in the plane of x and y, and tensors are listed as xx, yy, zz, yz, xz and xy. The elastic dipole is minus the formation energy's slope in the strain, with the atoms' chemical potentials fixed. The relaxation volume is that energy's slope in the pressure, where 1 Å³ is 6.24 meV/GPa. It's the crystal's change of volume at a fixed number of sites. An atom's listed neighbours are only its nearest, and may leave out bonds that are over about a tenth longer. A charged defect's values depend on where its electrons go, and have the Fermi level tied to the valence band's top unless they name the conduction band. Where a strain splits either edge, dipoles and slopes take its mean. The barrier is the saddle's energy over the lowest form's, which needn't lie beside it, and leaves out the defect's formation. The migration dipole is the saddle's less the mean over the lowest form's orientations, and a positive migration volume means that pressure raises the barrier. Under biaxial strain the crystal is a film on the named plane with a free face, and under uniaxial stress a bar along the named direction with free sides, both by linear elasticity. Slopes are for the printed orientation under each equivalent plane or direction. The series takes at each sign the one that lowers the energy most, as if the defect could turn, and does so for the form and the saddle separately, so it gives the easiest copy of this hop, which needn't be enough for long-range travel. The barrier's slopes hold only while a strain splits the lowest form's orientations by less than kT.", "notes": ["In its lowest form the added Si has taken a site of B, and the lattice nearby has made room for the B that it ousted.", "Another form lay within 0.15 eV of the lowest, and could fall below it under strain.", "Another path's top lay within 0.15 eV of this saddle, and could come lower under strain.", "This charge needn't be the stable one at a given Fermi level."], "host_crystal": {"space_group": "F-43m", "a_b_c_Å": {"r²SCAN": [3.61, 3.61, 3.61], "HSE06": [3.596, 3.596, 3.596], "PBEsol": [3.606, 3.606, 3.606]}, "volume_per_atom_Å3": {"r²SCAN": 5.88, "HSE06": 5.81, "PBEsol": 5.86}, "bulk_modulus_GPa": {"r²SCAN": 390, "HSE06": 404, "PBEsol": 386}, "elastic_constants_in_r²SCAN_GPa": {"C11": 823, "C12": 174, "C44": 467}, "band_gap_eV": {"r²SCAN": 5.0, "HSE06": 5.8, "PBEsol": 4.29}, "gap_under_pressure_meV_per_GPa": {"r²SCAN": 3.3, "HSE06": 3.3, "PBEsol": 2.7}}, "lowest_form": {"charge": 2, "net_spin_μB": 0, "structure_in_r²SCAN": {"point_group_within_0.04_Å": "m", "in_words": "One Si has 4 N at 1.68 to 1.73 Å, and lies on a site of B, which in the perfect crystal has 4 neighbours at a mean 1.56 Å. One B lies between the sites, with 2 N at 1.43 Å and 1 B at 1.44 Å. One B lies between the sites, with 2 N at 1.40 to 1.43 Å and 1 B at 1.44 Å. A site of B, which in the perfect crystal has 4 neighbours at a mean 1.56 Å, is empty, with 4 N at 1.74 to 1.81 Å from its middle.", "nearest_atoms_Å": ["Si 1.36 -1.36 0.02", "B -0.46 0.46 -0.72", "B -0.48 0.48 0.71", "N -1.42 1.42 1.14", "N -1.38 -0.55 -1.13", "N 0.55 1.38 -1.13", "N 0.47 -0.47 1.19", "N 2.34 -2.34 0.98", "N 0.40 -2.33 -0.98", "N 2.33 -0.40 -0.98"]}, "elastic_dipole_eV": {"r²SCAN": [36.2, 36.2, 63.2, 1.5, -1.5, 0.4], "HSE06": [36.8, 36.8, 63.3, 2.2, -2.2, 0.4], "PBEsol": [36.0, 36.0, 60.5, 2.2, -2.2, 0.4]}, "relaxation_volume_Å3": {"r²SCAN": 18.6, "HSE06": 18.1, "PBEsol": 18.3}, "relaxation_volume_with_the_Fermi_level_at_the_conduction_band_Å3": {"r²SCAN": 19.6, "HSE06": 19.1, "PBEsol": 19.2}}, "saddle": {"charge": 2, "net_spin_μB": 0, "structure_in_r²SCAN": {"point_group_within_0.04_Å": "1", "in_words": "One Si lies between the sites, with 2 N at 1.59 to 1.64 Å, 1 B at 1.71 Å and 1 B at 2.10 Å. One B lies between the sites, with 2 N at 1.42 to 1.47 Å and 1 Si at 1.71 Å. A site of B, which in the perfect crystal has 4 neighbours at a mean 1.56 Å, is empty, with 3 N at 1.78 to 1.80 Å and 1 N at 2.05 Å from its middle. The host's other largest moves are N by 0.49 Å.", "nearest_atoms_Å": ["B 0.88 0.02 0.17", "Si -0.80 0.13 -0.12", "N 1.04 -1.20 0.89", "N 1.04 0.76 -1.09", "N -1.31 1.00 1.11", "N -1.11 -1.17 -1.07", "B -2.04 1.82 0.03"]}, "Bader_charges_and_volumes_in_r²SCAN": "Si +3.09 e and 3.1 Å³; B +0.74 e and 4.6 Å³", "elastic_dipole_eV": {"r²SCAN": [48.6, 36.8, 38.7, 9.1, -9.9, -11.2], "HSE06": [47.9, 37.5, 39.0, 9.5, -10.8, -10.6], "PBEsol": [45.8, 37.7, 37.7, 9.7, -10.2, -10.2]}, "relaxation_volume_Å3": {"r²SCAN": 17.0, "HSE06": 16.4, "PBEsol": 16.8}, "relaxation_volume_with_the_Fermi_level_at_the_conduction_band_Å3": {"r²SCAN": 18.0, "HSE06": 17.5, "PBEsol": 17.6}}, "hop": {"largest_moves_between_its_ends": "B by (2.6, 0.4, 1.6) Å and Si by (1.3, 0.0, 0.0) Å", "barrier_eV": {"r²SCAN": 4.55, "HSE06": 4.4, "PBEsol": 3.89}, "migration_dipole_eV": {"r²SCAN": [3.3, -8.5, -6.5, 9.1, -9.9, -11.2], "HSE06": [2.3, -8.1, -6.6, 9.5, -10.8, -10.6], "PBEsol": [1.7, -6.5, -6.5, 9.7, -10.2, -10.2]}, "migration_volume_Å3": {"r²SCAN": -1.6, "HSE06": -1.6, "PBEsol": -1.6}, "slopes_of_the_barrier": {"meV_per_%_of_biaxial_strain": {"(0 0 1)": {"r²SCAN": 23, "HSE06": 29, "PBEsol": 19}, "(0 1 0)": {"r²SCAN": -4, "HSE06": 7, "PBEsol": 19}, "(1 0 0)": {"r²SCAN": 164, "HSE06": 157, "PBEsol": 137}}, "meV_per_%_of_strain_under_uniaxial_stress": {"[1 1 0]": {"r²SCAN": 123, "HSE06": 119, "PBEsol": 110}, "[1 -1 0]": {"r²SCAN": -100, "HSE06": -90, "PBEsol": -92}, "[1 0 -1]": {"r²SCAN": -101, "HSE06": -103, "PBEsol": -92}, "[0 1 1]": {"r²SCAN": -8, "HSE06": -15, "PBEsol": -26}, "[0 1 -1]": {"r²SCAN": 173, "HSE06": 174, "PBEsol": 165}, "[1 0 1]": {"r²SCAN": 97, "HSE06": 110, "PBEsol": 110}}}, "classical_rates_with_an_assumed_prefactor_of_1e13_per_s": {"at_400_°C": {"log10_of_hops_per_s": {"r²SCAN": -21.0, "HSE06": -19.9, "PBEsol": -16.1}, "factor_at_1_GPa_of_pressure": {"r²SCAN": 1.2, "HSE06": 1.2, "PBEsol": 1.2}, "range_of_the_methods_in_decades": 4.9}}}, "agreement_of_the_methods": "Each of the defect's volumes and slopes has 3 methods. Of the 14 that aren't close to zero, they differ on the sign of 1 (the biaxial slope for the barrier on (0 1 0)), and their range is a median 10% of the largest size.", "series_in_r²SCAN": {"hydrostatic_pressure": {"volume_change_%": [-1.5, 0.0, 1.5], "pressure_GPa": [6.04, 0.0, -5.69], "lowest_form": {"mean_distance_from_Si_to_its_4_nearest_N_Å": [1.69, 1.697, 1.705]}, "saddle": {"mean_distance_from_Si_to_its_2_nearest_N_Å": [1.618, 1.618, 1.621]}, "barrier_eV": [4.486, 4.546, 4.602]}, "biaxial_strain_on_(0 0 1)_unless_another_is_named": {"strain_%": [-2.0, -1.0, 0.0, 1.0, 2.0], "stress_GPa": [-19.91, -9.59, 0.0, 8.9, 17.17], "volume_change_per_unit_strain": 1.58, "lowest_form": {"plane": ["(0 0 1)", "(0 0 1)", null, "(0 1 0)", "(0 1 0)"], "mean_distance_from_Si_to_its_4_nearest_N_Å": [1.683, 1.69, 1.697, 1.705, 1.713]}, "saddle": {"plane": ["(1 0 0)", "(1 0 0)", null, "(0 1 0)", "(0 1 0)"], "mean_distance_from_Si_to_its_2_nearest_N_Å": [1.63, 1.626, 1.618, 1.633, 1.648]}, "barrier_eV": [4.66, 4.619, 4.546, 4.654, 4.732]}, "uniaxial_stress_along_[1 1 0]_unless_another_is_named": {"strain_%": [-1.0, 0.0, 1.0], "stress_GPa": [-9.6, 0.0, 8.99], "volume_change_per_unit_strain": 0.79, "lowest_form": {"direction": ["[1 -1 0]", null, "[1 0 -1]"], "mean_distance_from_Si_to_its_4_nearest_N_Å": [1.694, 1.697, 1.703]}, "saddle": {"direction": ["[0 1 -1]", null, "[1 0 -1]"], "mean_distance_from_Si_to_its_2_nearest_N_Å": [1.627, 1.618, 1.623]}, "barrier_eV": [4.499, 4.546, 4.528]}}, "run_times": ["r²SCAN relaxation and search for lower states of the perfect supercell, in the DFT code (256 atoms): 100 s on 8 vCPUs (AMD EPYC).", "r²SCAN relaxation and search for lower states, in the DFT code (257 atoms): 217 s on 8 vCPUs (AMD EPYC 9755).", "r²SCAN relaxations and searches for lower states under strain of the perfect supercell, in the DFT code, 7 runs (256 atoms): 153 to 431 s each on 8 vCPUs (AMD EPYC).", "r²SCAN relaxations and searches for lower states under strain, in the DFT code (257 atoms): 1,162 s on 8 vCPUs (AMD EPYC 9755).", "r²SCAN saddle search and search for lower states, in the DFT code (257 atoms): 998 s on 8 vCPUs (AMD EPYC 9755).", "r²SCAN saddle searches and searches for lower states under strain, in the DFT code (257 atoms): 2,523 s on 8 vCPUs (AMD EPYC 9755).", "HSE06 relaxation and search for lower states of the perfect supercell, in the DFT code (256 atoms): 29 s on one H200.", "HSE06 relaxation and search for lower states, in the DFT code (257 atoms): 38 s on one H100.", "HSE06 saddle search and search for lower states, in the DFT code (257 atoms): 119 s on one H100.", "PBEsol relaxation and search for lower states of the perfect supercell, in the DFT code (256 atoms): 63 s on 8 vCPUs (AMD EPYC).", "PBEsol relaxation and search for lower states, in the DFT code (257 atoms): 131 s on 8 vCPUs (AMD EPYC 9755).", "PBEsol saddle search and search for lower states, in the DFT code (257 atoms): 640 s on 8 vCPUs (AMD EPYC 9755)."]}